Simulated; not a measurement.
{"formula": "TiNi14Si", "space_group": "P4/mmm", "property": "band gap", "method": {"name": "HSE06, without phonons or spin–orbit coupling", "program": "dft", "known_error": "In our tests HSE06 closed several narrow gaps, of up to 0.3 eV, and an optical one of 0.75 eV. A zero can also be false where the real crystal has a lower symmetry."}, "notes": ["The remaining notes are on the crystal's structure and ground state.", "r²SCAN can give a metal moments that are too large, or that the real one lacks, and can choose the wrong order."], "structure": {"cell": {"a": 4.953, "c": 6.997}, "sites": [["Ti", "1a", 0, 0, 0], ["Ni", "1b", 0, 0, 0.5], ["Ni", "1d", 0.5, 0.5, 0.5], ["Ni", "2e", 0, 0.5, 0.5], ["Ni", "2f", 0, 0.5, 0], ["Ni", "8r", 0.2533, 0.2533, 0.2523], ["Si", "1c", 0.5, 0.5, 0]], "relaxed_in": "r²SCAN", "starting_structure": "a calculated one from the Alexandria database"}, "values": {"band_gap_eV": 0.0}, "ground_state": {"method": "r²SCAN", "program": "dft", "energy_above_hull_meV_per_atom": 49, "band_gap_eV": 0.0, "magnetic_order": "ferromagnetic"}, "notes_on_the_results": {"notes": ["Neither spin has a gap at the Fermi level in HSE06."]}, "run_times": {"this_property": ["HSE06 single point with band energies (16 atoms, 108 k-points, bands at 9 k-points, spin-polarised): 3.2 min on 16 vCPUs (Intel Xeon).", "HSE06 single point (16 atoms, 108 k-points, spin-polarised): 2.1 min on 16 vCPUs (Intel Xeon).", "Together these used 85 vCPU-minutes."]}}